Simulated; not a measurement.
{"formula": "KTlUO4", "space_group": "I4mm", "property": "effective masses", "method": {"name": "r²SCAN without spin–orbit coupling or phonons, as the bare bands' conductivity masses, averaged over each edge's carriers at 300 K", "program": "The DFT code and BoltzTraP2 26.3.1"}, "notes": ["A carrier's mass is the harmonic mean over directions.", "The distance to the next band is the least at one k-point, among the states within 0.1 eV of the edge.", "A density-of-states mass gives the effective density of states at 300 K, and can lie under the conductivity mass where a band isn't parabolic.", "Values are capped at 50 mₑ. A heavier mass is only rough, and the interpolation's noise can make it far too light.", "In reality an actinide's 5f bands are much changed by spin–orbit coupling and by correlation, which are left out, so the figures for any edge that is made of them are only a rough guide.", "Coordinates of k are in the reciprocal axes of the conventional cell.", "The remaining notes are on the crystal's structure and ground state.", "Where empty 5f levels set the gap, that in r²SCAN can be far narrower than a hybrid functional's, and we haven't tested it against measurement.", "With spin–orbit coupling a gap in r²SCAN is usually too narrow, so it needn't be nearer the real one than the gap without."], "caution": "Some of these results are doubtful; see the notes after them.", "values": {"electron_mass_mₑ": "over 50", "electron_masses_by_direction_mₑ": {"in the ab plane": 39, "along c": "over 50"}, "electron_density_of_states_mass_mₑ": 43, "effective_density_of_conduction_states_at_300_K_per_cm3": 7e+21, "conduction_bottom_at": "near k = (0.3, 0.3, 0)", "distance_to_the_next_conduction_band_eV": 0.07, "hole_mass_mₑ": 2.5, "hole_masses_by_direction_mₑ": {"in the ab plane": 5.0, "along c": 1.3}, "hole_density_of_states_mass_mₑ": 4.1, "effective_density_of_valence_states_at_300_K_per_cm3": 2.1e+20, "valence_top_at": "Γ", "distance_to_the_next_valence_band_eV": 0.44}, "structure": {"cell": {"a": 4.349, "c": 13.534}, "sites": [["K", "2a", 0, 0, 0], ["Tl", "2a", 0, 0, 0.3055], ["U", "2a", 0, 0, 0.6543], ["O", "2a", 0, 0, 0.5126], ["O", "2a", 0, 0, 0.7971], ["O", "4b", 0, 0.5, 0.1524]], "relaxed_in": "r²SCAN", "starting_structure": "a calculated one from the Alexandria database"}, "ground_state": {"method": "r²SCAN", "program": "dft", "energy_above_hull_meV_per_atom": 16, "magnetic_order": "none"}, "notes_on_the_results": {"notes": ["Electrons, whose edge lies at a point near k = (0.3, 0.3, 0): 38.9 mₑ in the ab plane and 370 along c, with a harmonic mean of 55. Their density-of-states mass, with all bands and valleys, is 42.6 mₑ. At the edge's own wavevector, the next band lies 0.46 eV higher. Among the states within 0.1 eV of the edge, that vertical distance falls to about 0.07 eV.", "HSE06 puts the conduction bottom at zone-boundary point k = (0.5, 0.5, 0.5), so the electrons' masses may differ from these."], "on_the_method": {"known_error": "We have no test on bands as narrow as its electrons', whose masses depend strongly on the functional, and whose real carriers often hop as small polarons."}}, "run_times": {"this_property": ["r²SCAN single point with band energies, 4 runs (7 atoms, 64 k-points): from 6 s (bands at 1 k-point) to 33 s (bands at 158 k-points) on 4 vCPUs (Intel Xeon), summing to 72 s.", "r²SCAN single point with band energies, 2 runs (7 atoms, 64 k-points, bands at 320 k-points): 14 to 15 s each on 16 vCPUs (Intel Xeon).", "BoltzTraP2, band interpolation and Boltzmann transport (7 atoms, 5 bands, 291 irreducible k-points): 4 s on 4 vCPUs (AMD EPYC).", "Together these used 13 vCPU-minutes."]}}